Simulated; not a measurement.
{"formula": "TiRh4Zn3", "space_group": "P4/mmm", "property": "orbital make-up of the electronic states", "method": {"name": "r²SCAN, with Löwdin's projections of the states", "program": "our DFT code", "known_error": "In our tests on 61 crystals, our DFT code and VASP agreed within 0.05 eV on a centre and 1 point on a share nine times in ten, but another choice of orbitals often changes a share by 10 to 60% of itself, and typically moves a centre by 0.1 eV, or by 0.3 for an early metal's d and 0.7 for a metal's p."}, "notes": ["Our DFT code projects the states on free atoms' orbitals, made orthogonal by Löwdin's method, and our own script averages over energy, so counts and shares are approximate.", "A shell's centre is the mean energy of the middle 80% of its filled states, over all its element's atoms, and its marks are the means around their 10% and 90% points. Its count includes its share of the bonds, so a formally empty shell has one too.", "In our tests against measurement (in arXiv:1505.05245 and arXiv:2007.11150), r²SCAN put the d states of Zn and Cd 1.6 to 3.2 eV too high.", "Energies are from the Fermi level, and states are counted down to −12 eV, or −17 for Ti 3d and Zn 3d. A shell may have gaps between its marks, so its centre is a mean and needn't be a level. Weight in a distant band can pull a mark far out, and the centre too.", "Densities of states are of both spins, and are converged to about 5%, except beside narrow peaks and in dips. Those at the Fermi level are averaged over about 0.1 eV, so beside a steep edge they take in its tail.", "The rest of the states lies in shells that aren't named, such as most elements' outer s, or in no orbital, as between the atoms. Most metals' empty p shells aren't projected on, so their neighbours' counts and shares take in part of that weight."], "values": {"filled_shells": {"Ti 3d": {"electrons_per_atom": 2.7, "centre_eV": -2.56, "lower_mark_eV": -4.8, "upper_mark_eV": -0.6}, "Rh 4d": {"electrons_per_atom": 8.6, "centre_eV": -2.34, "lower_mark_eV": -4.7, "upper_mark_eV": -0.8}, "Zn 3d": {"electrons_per_atom": 10.0, "centre_eV": -6.84, "lower_mark_eV": -7.2, "upper_mark_eV": -5.9}}, "states_at_the_fermi_level_per_eV_per_atom": 0.34, "mean_states_per_eV_per_atom_in_ranges_from_the_fermi_level": {"−1.5 to 0 eV": 1.04, "−0.3 to 0 eV": 0.4, "0 to 0.3 eV": 0.3, "0 to 1.5 eV": 0.3}, "shares_at_the_fermi_level_percent": {"Rh 4d": 59, "Ti 3d": 14, "Zn 3d": 1, "the rest": 26}, "states_at_the_fermi_level_per_eV_per_atom_of_its_element": {"Ti 3d": 0.37, "Rh 4d": 0.4, "Zn 3d": 0.013}}, "structure": {"cell": {"a": 4.241, "c": 6.018}, "sites": [["Ti", "1a", 0, 0, 0], ["Rh", "4i", 0, 0.5, 0.2514], ["Zn", "1b", 0, 0, 0.5], ["Zn", "1c", 0.5, 0.5, 0], ["Zn", "1d", 0.5, 0.5, 0.5]], "relaxed_in": "r²SCAN", "starting_structure": "a calculated one from the Open Quantum Materials Database"}, "ground_state": {"method": "r²SCAN", "program": "our DFT code", "energy_above_hull_meV_per_atom": 0, "magnetic_order": "none"}, "notes_on_the_results": {"notes": ["Within 1.5 eV of the Fermi level the density of states, per eV and atom and averaged over about 0.1 eV, is highest (1.52) at −0.80 eV. Within 1.5 eV of the Fermi level it is lowest (0.16) at +0.50 eV."]}, "run_times": {"this_property": ["Our DFT code, r²SCAN single point with density of states (8 atoms, 486 k-points, 2,816-point k-mesh for the density of states): 15 s on 16 vCPUs (AMD EPYC)."]}}